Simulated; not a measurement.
{"formula": "Rb3AuSi4", "space_group": "Pmmn", "property": "effective masses", "method": {"name": "r²SCAN without spin–orbit coupling or phonons, as the bare bands' conductivity masses, averaged over each edge's carriers at 300 K", "program": "The DFT code and BoltzTraP2 26.3.1", "known_error": "In our tests against HSE06 with spin–orbit coupling, r²SCAN's mean masses were 8% off for the electrons of 12 semiconductors and 13% off for the holes of nine, which were mostly too light."}, "notes": ["A carrier's mass is the harmonic mean over directions.", "The distance to the next band is the least at one k-point, among the states within 0.1 eV of the edge.", "Spin–orbit coupling on its heavy atoms can change the masses markedly.", "Coordinates of k are in the reciprocal axes of the conventional cell.", "The remaining notes are on the crystal's structure and ground state.", "In an intermetallic compound, boride, carbide or silicide of a transition metal, the gap in r²SCAN can be too wide as well as too narrow."], "structure": {"origin_choice": 2, "cell": {"a": 6.947, "b": 12.429, "c": 5.93}, "sites": [["Rb", "2a", 0.25, 0.25, 0.0691], ["Rb", "4e", 0.25, 0.0189, 0.6602], ["Au", "2b", 0.25, 0.75, 0.8066], ["Si", "4e", 0.25, 0.6468, 0.1723], ["Si", "4f", 0.5671, 0.25, 0.5623]], "relaxed_in": "r²SCAN", "starting_structure": "a calculated one, made by putting other elements into a structure from the Materials Project or the Crystallography Open Database and relaxing it with the learned potential PET-OMat"}, "values": {"electron_mass_mₑ": 0.58, "electron_masses_by_direction_mₑ": {"along c": 0.36, "along a": 0.65, "along b": 1.2}, "electron_density_of_states_mass_mₑ": 1.0, "effective_density_of_conduction_states_at_300_K_per_cm3": 2.5e+19, "conduction_bottom_at": "zone-boundary point k = (0.5, 0.5, 0)", "distance_to_the_next_conduction_band_eV": 0.0, "hole_mass_mₑ": 0.55, "hole_masses_by_direction_mₑ": {"along c": 0.19, "along a": 3.1, "along b": 45}, "hole_density_of_states_mass_mₑ": 3.2, "effective_density_of_valence_states_at_300_K_per_cm3": 1.5e+20, "valence_top_at": "Γ", "distance_to_the_next_valence_band_eV": 0.0}, "ground_state": {"method": "r²SCAN", "program": "dft", "energy_above_hull_meV_per_atom": 0, "magnetic_order": "none"}, "notes_on_the_results": {"notes": ["Two bands meet at the conduction bottom, to within 5 meV."]}, "run_times": {"this_property": ["r²SCAN single point with band energies, 6 runs (16 atoms, 16 k-points): from 7 s (bands at 28 k-points) to 51 s (bands at 134 k-points) on 16 vCPUs (Intel Xeon), summing to 3.0 min.", "r²SCAN single point with band energies (16 atoms, 16 k-points, bands at 2 k-points): 12 s on 4 vCPUs (Intel Xeon).", "BoltzTraP2, band interpolation and Boltzmann transport (16 atoms, 8 bands, 629 irreducible k-points): 16 s on 4 vCPUs (AMD EPYC).", "Together these used 51 vCPU-minutes."]}}